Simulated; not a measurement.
{"material": "amorphous SiO₂/largely crystalline HfO₂ with an oxide layer of 50% Al and 50% Y", "family": "dipole layers between amorphous silica and largely crystalline hafnia", "design": {"dopant": "Y", "codopant": "Al", "share": 50}, "added_cations_1e14_per_cm2": {"Al": 3.63, "Y": 3.63}, "method": "Learned potentials made this structure. NEP89 quenched the two films, and PET-MAD relaxed them, and then, with every mass set to 25 u, melted the middle of the stack at 5000 K, held it at 3200 K for 4.5 ps, cooled it to 1400 K in 9 ps and then to 100 K, and relaxed it. r²SCAN at 500 eV (PAW, Γ point, dipole correction) then relaxed it for up to 12 steps, towards 0.12 eV/Å. Atoms tagged 0 stayed where the potentials put them, and those tagged 2 moved as one body. The undoped stacks' and crystalline oxides' values were calculated beforehand in the DFT code, with the same PAW files. A threshold shift is the vacuum step of a blank, which is the same stack with a layer of HfO₂, less this stack's.", "check_against_measurements": "This method missed its check: for six elements, differences between mean shifts were 0.32 V off, where 0.25 was allowed and predicting no change gives 0.44. That supports a large change's direction, and not its size. The other quantities are unchecked. Measured with Al alone, in other stacks: +40 mV for each 10¹⁴/cm² (Suarez-Segovia et al., IEEE Electron Device Letters), and +0.12 V for 0.56 nm of its oxide (Zheng et al., IEEE Transactions on Electron Devices, 2022). Measured with Y alone, in other stacks: −0.14 V for 0.1 nm of its oxide, and −0.22 V for 0.7 nm (Zheng et al., IEEE Transactions on Electron Devices, 2022).", "limits": "There is no silicon channel, gate metal or fixed charge, and the layer was put at the interface by hand. The potentials have no explicit long-range electrostatics. PET-MAD's energies favour large dipoles more than r²SCAN's do, so it probably exaggerates differences between layers. The slab's free faces can set its gap. The melt's height is fixed by an assumed volume for each oxide, which the added thickness mostly repeats.", "note": "This is one small glass. Its step scatters from glass to glass by 0.6 to 1.2 V, depending on the layer, so only the mean of many is a prediction. A state's shares are as the DFT code divides it among the atoms, and another division would give other shares.", "zero_of_the_shifts": "The blank only adds HfO₂ to HfO₂, which should shift nothing, yet its vacuum step lies 0.26 ± 0.05 V from that of the stack with no layer, for an unknown cause. So the zero of these shifts is unsure by about that much, and those from the blank were mostly more negative than the measured ones. This layer's mean shift is negative from the blank and positive from the stack with no layer, so the calculation doesn't show which way it moves a threshold.", "threshold_shift_of_all_cells_V": {"mean": -0.181, "standard_error": 0.07, "cells": 128, "mean_from_the_stack_with_no_layer": 0.084}, "r2SCAN": {"vacuum_step_hafnia_less_silica_eV": -1.903, "slab_gap_eV": 3.872, "highest_filled_state_shares": {"O": 0.94, "Si": 0.0, "Hf": 0.04, "Al": 0.0, "Y": 0.01}, "lowest_empty_state_shares": {"O": 0.39, "Si": 0.0, "Hf": 0.6, "Al": 0.0, "Y": 0.0}, "threshold_shift_V": 0.927, "largest_force_left_eV_per_angstrom": 0.104, "dopants": {"Al": {"effective_coordination_number": 4.17, "oxygen_bond_angstrom": 1.765, "share_of_its_oxygens_on_Si": 0.2, "share_of_its_oxygens_on_Hf": 0.8}, "Y": {"effective_coordination_number": 4.78, "oxygen_bond_angstrom": 2.239, "share_of_its_oxygens_on_Si": 0.18, "share_of_its_oxygens_on_Hf": 0.82}}, "Si_O_Si_bridges": 46, "oxygens_on_one_Si": 5, "O_O_bonds": 0}, "structure_from_the_learned_potentials": {"cell_angstrom": [10.5, 10.5, 29.0], "elements": "O O O O O O Si O Si Si Si O O O O O Si Si Si O O O O O O Si Si Si O O O Si O O O O Si O O O O Si O O O O Si Si O O Si Si O O Si O O O O O Si Si Si Si O O O Si O O O Si O O Hf O O Hf O Hf O O O Hf O Hf O O O O Hf O Hf Hf Hf Hf O O O O O O Hf O O O Hf O Hf O O O O Hf O O Hf Hf O O O Hf O O Hf O Hf O O O Hf Hf O O O Hf Hf O O O O Hf O O O O O Al O O Y O O Y O Al Y O Al Al O O O Y", "tags": "10111001101101000101001001100010000101111001000010001111001111100101010121112212222122111221211121121122211112112222121221122112211122122111222111111111111111111111", "positions_angstrom": [[7.732, 2.676, 9.784], [5.072, 6.774, 6.53], [5.807, 5.846, 9.835], [7.977, 4.467, 11.777], [1.506, 8.183, 11.866], [7.881, 7.636, 6.193], [1.552, 8.604, 6.535], [5.685, 8.342, 10.745], [4.248, 5.451, 9.82], [4.148, 9.952, 6.368], [8.295, 0.19, 11.965], [3.51, 6.579, 10.74], [2.979, 3.093, 6.437], [3.554, 2.101, 12.374], [3.766, 5.393, 8.26], [9.77, 1.144, 8.625], [4.413, 2.364, 6.669], [5.596, 9.072, 12.182], [8.202, 1.289, 9.028], [4.072, 3.993, 10.522], [1.189, 4.68, 8.019], [5.832, 3.13, 6.361], [1.716, 0.265, 12.148], [2.469, 7.542, 7.4], [9.342, 5.638, 5.472], [1.988, 6.724, 11.295], [3.322, 0.588, 11.898], [9.357, 4.074, 5.918], [6.7, 7.83, 8.384], [0.802, 9.751, 7.399], [1.171, 6.54, 9.916], [0.252, 5.694, 8.88], [4.373, 0.968, 5.82], [9.897, 6.681, 7.88], [2.63, 5.498, 5.937], [7.979, 6.959, 10.615], [3.447, 0.871, 8.822], [8.482, 1.852, 12.141], [0.76, 9.744, 9.879], [6.032, 2.826, 11.919], [9.536, 6.327, 12.616], [7.42, 2.819, 6.641], [1.883, 1.278, 8.639], [4.216, 4.452, 13.107], [0.444, 3.66, 5.83], [4.423, 2.023, 8.257], [1.805, 4.212, 6.562], [0.62, 0.262, 8.638], [6.835, 10.086, 12.28], [3.784, 10.035, 7.96], [9.432, 7.019, 6.339], [6.34, 7.835, 6.807], [4.241, 9.937, 12.515], [9.725, 5.083, 10.007], [6.569, 7.278, 9.901], [1.91, 5.679, 12.555], [8.34, 2.939, 5.232], [7.462, 1.465, 7.574], [5.64, 8.051, 13.406], [3.712, 0.534, 10.344], [4.503, 3.353, 11.961], [8.873, 5.742, 11.27], [2.863, 5.084, 13.766], [3.541, 6.37, 6.985], [8.438, 3.956, 7.316], [8.052, 0.172, 10.213], [2.795, 9.296, 5.663], [7.561, 2.978, 11.361], [5.598, 9.187, 6.243], [9.822, 9.934, 12.031], [0.24, 7.899, 5.796], [0.791, 9.572, 11.454], [7.737, 3.137, 21.749], [2.021, 1.202, 14.922], [2.458, 6.546, 19.562], [0.538, 6.892, 18.956], [7.736, 10.138, 21.75], [3.898, 1.383, 22.247], [5.896, 10.485, 18.933], [1.233, 6.632, 23.342], [7.781, 1.385, 23.707], [10.265, 6.634, 21.948], [10.264, 3.134, 21.95], [7.686, 3.26, 19.542], [2.528, 4.883, 23.718], [1.233, 3.132, 23.342], [8.716, 9.837, 17.963], [3.282, 8.426, 19.981], [8.561, 1.349, 19.896], [7.78, 4.884, 23.705], [6.488, 3.132, 23.336], [6.501, 5.022, 19.42], [9.15, 4.883, 22.234], [2.47, 3.051, 19.644], [2.966, 2.193, 16.255], [7.589, 9.982, 19.616], [0.087, 1.383, 23.762], [1.238, 4.63, 19.528], [9.954, 8.395, 15.987], [5.341, 1.382, 23.768], [5.223, 5.314, 17.103], [0.996, 3.045, 17.06], [1.234, 10.132, 23.342], [0.086, 4.884, 23.764], [2.487, 6.636, 21.76], [4.905, 2.335, 15.855], [10.298, 5.033, 18.201], [9.012, 4.878, 20.07], [5.624, 1.002, 17.2], [10.263, 10.132, 21.951], [1.279, 1.48, 19.45], [8.908, 3.459, 17.901], [5.011, 10.132, 21.955], [6.487, 6.631, 23.336], [2.528, 1.386, 23.719], [5.34, 8.381, 23.767], [7.764, 6.597, 19.731], [9.151, 1.383, 22.235], [3.498, 0.633, 17.545], [2.486, 3.137, 21.759], [7.738, 6.636, 21.749], [6.754, 6.682, 16.91], [2.851, 6.513, 17.703], [2.528, 8.385, 23.716], [3.9, 8.382, 22.245], [8.878, 8.354, 20.115], [10.158, 8.381, 17.941], [5.34, 4.882, 23.767], [7.78, 8.384, 23.704], [5.065, 7.651, 16.212], [2.717, 10.352, 19.352], [8.336, 10.069, 15.762], [0.086, 8.381, 23.764], [5.012, 3.132, 21.955], [8.741, 6.509, 17.914], [6.488, 10.131, 23.337], [9.151, 8.382, 22.234], [1.018, 9.703, 18.405], [3.73, 1.429, 20.195], [6.633, 7.796, 18.673], [5.012, 6.632, 21.953], [3.898, 4.882, 22.246], [2.486, 10.139, 21.76], [3.834, 4.904, 20.038], [6.068, 2.784, 18.474], [7.67, 5.373, 15.638], [6.111, 10.159, 15.726], [5.837, 8.606, 15.005], [8.556, 0.126, 13.902], [3.512, 3.402, 17.996], [7.81, 3.236, 15.688], [9.746, 3.144, 14.709], [3.246, 6.2, 14.822], [9.274, 6.666, 14.751], [7.507, 8.031, 15.479], [4.982, 4.302, 18.575], [0.114, 1.154, 13.998], [0.064, 5.437, 16.187], [0.588, 3.895, 15.55], [3.91, 6.352, 16.39], [2.083, 3.921, 14.632], [7.626, 1.352, 16.714], [10.069, 0.59, 15.992], [10.155, 1.33, 17.974]]}, "structure_after_r2SCAN": {"cell_angstrom": [10.5, 10.5, 29.0], "elements": "O O O O O O Si O Si Si Si O O O O O Si Si Si O O O O O O Si Si Si O O O Si O O O O Si O O O O Si O O O O Si Si O O Si Si O O Si O O O O O Si Si Si Si O O O Si O O O Si O O Hf O O Hf O Hf O O O Hf O Hf O O O O Hf O Hf Hf Hf Hf O O O O O O Hf O O O Hf O Hf O O O O Hf O O Hf Hf O O O Hf O O Hf O Hf O O O Hf Hf O O O Hf Hf O O O O Hf O O O O O Al O O Y O O Y O Al Y O Al Al O O O Y", "tags": "10111001101101000101001001100010000101111001000010001111001111100101010121112212222122111221211121121122211112112222121221122112211122122111222111111111111111111111", "positions_angstrom": [[7.77, 2.706, 9.739], [5.072, 6.774, 6.53], [5.806, 5.845, 9.852], [7.955, 4.493, 11.746], [1.505, 8.173, 11.862], [7.881, 7.636, 6.193], [1.552, 8.604, 6.535], [5.689, 8.389, 10.681], [4.246, 5.46, 9.812], [4.148, 9.952, 6.368], [8.293, 0.22, 11.971], [3.508, 6.605, 10.708], [2.979, 3.093, 6.437], [3.57, 2.11, 12.344], [3.766, 5.393, 8.26], [9.77, 1.144, 8.625], [4.413, 2.364, 6.669], [5.603, 9.101, 12.123], [8.202, 1.289, 9.028], [4.03, 3.989, 10.472], [1.189, 4.68, 8.019], [5.832, 3.13, 6.361], [1.73, 0.263, 12.086], [2.469, 7.542, 7.4], [9.342, 5.638, 5.472], [1.987, 6.724, 11.266], [3.34, 0.587, 11.886], [9.357, 4.074, 5.918], [6.7, 7.83, 8.384], [0.802, 9.751, 7.399], [1.154, 6.556, 9.904], [0.252, 5.694, 8.88], [4.373, 0.968, 5.82], [9.897, 6.681, 7.88], [2.63, 5.498, 5.937], [7.984, 6.972, 10.588], [3.447, 0.871, 8.822], [8.477, 1.896, 12.109], [0.786, 9.714, 9.846], [6.029, 2.812, 11.807], [9.608, 6.321, 12.519], [7.42, 2.819, 6.641], [1.883, 1.278, 8.639], [4.317, 4.482, 13.022], [0.444, 3.66, 5.83], [4.423, 2.023, 8.257], [1.805, 4.212, 6.562], [0.62, 0.262, 8.638], [6.794, 10.164, 12.249], [3.784, 10.035, 7.96], [9.432, 7.019, 6.339], [6.34, 7.835, 6.807], [4.228, 9.917, 12.511], [9.72, 5.057, 9.977], [6.564, 7.28, 9.893], [1.928, 5.622, 12.478], [8.34, 2.939, 5.232], [7.462, 1.465, 7.574], [5.717, 8.026, 13.292], [3.746, 0.535, 10.337], [4.513, 3.349, 11.887], [8.872, 5.744, 11.217], [2.95, 5.103, 13.657], [3.541, 6.37, 6.985], [8.438, 3.956, 7.316], [8.043, 0.189, 10.214], [2.795, 9.296, 5.663], [7.565, 3.002, 11.305], [5.598, 9.187, 6.243], [9.838, 9.949, 11.966], [0.24, 7.899, 5.796], [0.802, 9.556, 11.417], [7.85, 3.133, 21.533], [2.139, 1.182, 14.731], [2.57, 6.534, 19.366], [0.642, 6.877, 18.795], [7.85, 10.134, 21.534], [4.011, 1.38, 22.03], [6.015, 10.477, 18.74], [1.346, 6.629, 23.125], [7.894, 1.382, 23.49], [10.378, 6.631, 21.731], [10.377, 3.13, 21.733], [7.815, 3.248, 19.31], [2.641, 4.879, 23.501], [1.346, 3.129, 23.126], [8.846, 9.836, 17.778], [3.412, 8.414, 19.788], [8.677, 1.342, 19.688], [7.893, 4.881, 23.488], [6.601, 3.128, 23.12], [6.64, 5.036, 19.126], [9.264, 4.88, 22.018], [2.589, 3.021, 19.42], [3.113, 2.198, 16.02], [7.703, 9.968, 19.413], [0.2, 1.379, 23.546], [1.366, 4.613, 19.334], [10.058, 8.381, 15.819], [5.454, 1.378, 23.551], [5.279, 5.298, 16.878], [1.148, 2.983, 16.887], [1.347, 10.128, 23.126], [0.199, 4.88, 23.547], [2.6, 6.633, 21.544], [5.064, 2.314, 15.631], [10.406, 5.028, 18.042], [9.125, 4.876, 19.867], [5.752, 1.009, 17.021], [10.376, 10.129, 21.734], [1.409, 1.441, 19.257], [9.054, 3.432, 17.718], [5.124, 10.129, 21.738], [6.6, 6.628, 23.119], [2.641, 1.382, 23.502], [5.453, 8.378, 23.551], [7.891, 6.604, 19.519], [9.264, 1.38, 22.018], [3.633, 0.628, 17.326], [2.599, 3.134, 21.543], [7.851, 6.633, 21.533], [6.844, 6.62, 16.745], [2.936, 6.536, 17.512], [2.641, 8.382, 23.5], [4.013, 8.379, 22.028], [9.018, 8.351, 19.904], [10.291, 8.378, 17.768], [5.453, 4.879, 23.551], [7.893, 8.381, 23.488], [5.172, 7.65, 16.079], [2.865, 10.338, 19.12], [8.448, 10.03, 15.63], [0.199, 8.378, 23.548], [5.124, 3.129, 21.738], [8.858, 6.504, 17.702], [6.601, 10.128, 23.12], [9.264, 8.379, 22.018], [1.167, 9.681, 18.189], [3.86, 1.429, 19.976], [6.757, 7.808, 18.488], [5.125, 6.628, 21.736], [4.011, 4.879, 22.03], [2.599, 10.135, 21.544], [3.969, 4.892, 19.816], [6.18, 2.775, 18.277], [7.773, 5.298, 15.489], [6.247, 10.132, 15.59], [5.953, 8.586, 14.878], [8.588, 0.155, 13.784], [3.64, 3.381, 17.78], [7.882, 3.167, 15.368], [9.897, 3.127, 14.545], [3.296, 6.274, 14.657], [9.38, 6.626, 14.644], [7.607, 7.983, 15.342], [5.096, 4.29, 18.353], [0.221, 1.133, 13.846], [0.197, 5.408, 16.04], [0.715, 3.867, 15.418], [3.995, 6.381, 16.207], [2.244, 3.918, 14.554], [7.764, 1.362, 16.532], [10.187, 0.55, 15.812], [10.277, 1.326, 17.779]]}, "run_times": ["melt and quench of 2 cells with the learned potential PET-MAD, 64 runs (164 atoms): 1,967 to 5,320 s each on 4 vCPUs (AMD EPYC, Intel Xeon).", "r²SCAN relaxation, 128 runs (164 atoms): 101 to 835 s each on 16 vCPUs (AMD EPYC, Intel Xeon).", "HSE06 single point, 4 runs (164 atoms): 487 to 615 s each on 16 vCPUs (AMD EPYC)."]}